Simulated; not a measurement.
{"formula": "Si", "space_group": "Fd-3m", "property": "a first look at the mean thermal expansion and, from orthorhombic up, each axis's", "method": {"name": "quasi-harmonic phonons in a learned potential, starting from the crystal as relaxed in r²SCAN", "program": "the learned potential PET-MAD", "settings": {"potential": "PET-MAD"}, "run_in": "PET-MAD", "by_quantity": ["bulk modulus: PET-MAD, Reuss's bound at 300 K, on a structure that the potential relaxed and DFT didn't", "Grüneisen parameter, linear thermal expansion: PET-MAD, quasi-harmonic to first order, on a structure that the potential relaxed and DFT didn't, at 300 K", "heat capacity: PET-MAD, quasi-harmonic to first order, at constant pressure, on a structure that the potential relaxed and DFT didn't, at 300 K", "mean linear thermal expansion: PET-MAD, quasi-harmonic to first order, on a structure that the potential relaxed and DFT didn't"], "in_general": "The potential, not DFT, relaxes the crystal, whose phonons are calculated with it pulled and pushed. Grüneisen's relation gives the expansion, at the volume of 0 K. A potential's phonons can change erratically with strain. Which axis expands most is often wrong. The potential gives the forces and stresses. Our own scripts relax the crystal and take its compliance and force constants by finite differences, phonopy interpolates those, and the scripts sum over the modes.", "caveats": ["This first-order formula was chosen here over the full quasi-harmonic one because it matched measured expansions better, and this crystal may have been among those compared."]}, "structure": {"origin_choice": 2, "cell": {"a": 5.444}, "sites": [["Si", "8a", 0.125, 0.125, 0.125]], "relaxed_in": "r²SCAN", "starting_structure": "a measured one from the Crystallography Open Database"}, "values": {"mean_linear_thermal_expansion_at_300_K_by_a_learned_potential_in_10⁻⁶/K": 4.2, "mean_linear_thermal_expansion_from_300_to_1000_K_by_a_learned_potential_in_10⁻⁶/K": 5.4, "mean_Grüneisen_parameter_at_300_K_by_a_learned_potential": 0.66, "thermal_pressure_coefficient_at_300_K_by_a_learned_potential_in_MPa/K": 1.07, "Reuss_bulk_modulus_at_300_K_by_a_learned_potential_in_GPa": "85.1 (and 87.6 at 0 K without vibrations)", "heat_capacity_at_constant_pressure_at_300_K_by_a_learned_potential_in_J/(K·mol_of_atoms)": 20.0, "thermal_expansion_along_a_at_300_K_by_a_learned_potential_in_10⁻⁶/K": 4.2, "thermal_expansion_along_b_at_300_K_by_a_learned_potential_in_10⁻⁶/K": 4.2, "thermal_expansion_along_c_at_300_K_by_a_learned_potential_in_10⁻⁶/K": 4.2}, "notes_on_the_results": {"notes": ["Thermal expansion, quasi-harmonic to first order, in the learned potential PET-MAD, which learned r²SCAN. The potential itself relaxed the crystal, to 20.17 Å³ per atom, and every value here is for that structure, which DFT didn't relax. The phonons are on a dense mesh, with the crystal pulled and pushed a little. It leaves out electrons, spins, defects, melting and other changes of phase, and any anharmonicity beyond the modes' shift with strain.", "At 300 K the mean linear coefficient is 4.2 × 10⁻⁶/K. The mean coefficient is 0.3 at 100 K, 2.7 at 200 K, 4.9 at 400 K, 5.3 at 500 K, 5.6 at 700 K, 5.8 at 1000 K and 5.9 at 1300 K, and averages 5.4 from 300 to 1000 K. The modes and the stiffness are kept as at 0 K, so a real crystal's coefficient usually rises further when hot.", "At 300 K the coefficient is the mean Grüneisen parameter, 0.66, times the heat capacity, 1.63 J/(K cm³), over three times the bulk modulus, 85.6 GPa by Reuss's bound, all at the volume that zero-point motion gives at 0 K. The first two multiply to the thermal pressure coefficient, by which the pressure rises at fixed volume: 1.07 MPa/K.", "The lowest third of the modes, at 158 cm⁻¹ on average, have a Grüneisen parameter of −0.20, and add −0.5 × 10⁻⁶/K to the mean coefficient. For the middle third (361 cm⁻¹) those are 1.14 and 2.3, and for the highest (472 cm⁻¹) 1.33 and 2.3.", "Zero-point motion changes the static crystal's volume by +0.59%, and warming to 300 K by a further +0.15%. That takes the bulk modulus from the static crystal's 87.6 GPa to 85.1. The heat capacity at 300 K is 19.9 J/(K·mol of atoms) at constant volume, and 20.0 at constant pressure."]}, "run_times": {"this_calculation": ["The learned potential PET-MAD, relaxation (2 atoms): 13 s on 4 vCPUs (AMD EPYC).", "The learned potential PET-MAD, relaxation, and quasi-harmonic phonons in supercells (2-atom unit cell): 44 s on 4 vCPUs (AMD EPYC).", "Together these used 3.8 vCPU-minutes."]}}